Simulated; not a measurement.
{"formula": "ScCrO3", "space_group": "Pnma", "property": "band gap and magnetic moments under pressure", "method": {"name": "r²SCAN+U (U = 1 eV on Cr), from cells of slightly less and more volume with the shape and atoms relaxed, at 0 K", "program": "dft", "known_error": "In our tests of r²SCAN on nine mostly stiff crystals without moments, the gap's dE/d ln V was on average 1.0 eV from the measured one and its dE/dP 7 meV per GPa, though a soft crystal's error per GPa can be many times that, and those tests say nothing of a magnet's slopes."}, "notes": ["The remaining notes are on the crystal's structure and ground state.", "In our tests on oxides, the gap in r²SCAN with a U missed measured ones by 0.5 eV on average, and was about as often too wide as too narrow.", "r²SCAN+U can choose the wrong magnetic order, or give one to a crystal that really has none."], "caution": "Some of these results are doubtful; see the notes after them.", "values": {"gap_slope_with_pressure_meV_per_GPa": null, "gap_slope_with_log_volume_eV": null, "least_direct_gap_slope_with_log_volume_eV": null, "log_moment_slope_with_log_volume": 0.22, "hydrostatic_bulk_modulus_GPa": 212}, "structure": {"cell": {"a": 5.359, "b": 7.403, "c": 5.026}, "sites": [["Sc", "4c", 0.0718, 0.25, 0.4748], ["Cr", "4a", 0, 0, 0], ["O", "4c", 0.4395, 0.25, 0.6388], ["O", "8d", 0.1911, 0.5701, 0.6847]], "relaxed_in": "r²SCAN+U (U = 1 eV on Cr)", "starting_structure": "a calculated one from the Materials Project"}, "ground_state": {"method": "r²SCAN+U", "program": "dft", "energy_above_hull_meV_per_atom": 23, "band_gap_eV": 2.9, "magnetic_order": "antiferromagnetic"}, "notes_on_the_results": {"notes": ["With 2% less and more volume (steps of 0.02 in ln V), and the shape and atoms relaxed, in the same magnetic order, the pressure changes by +4.43 and −4.06 GPa, which is a bulk modulus of 212 GPa. Each 1% of volume changes a by 0.18%, b by 0.48% and c by 0.33%.", "The r²SCAN+U gap changes by −14 meV when squeezed and by −19 meV when stretched. Those make no single slope. The squeezed side alone gives a dE/d ln V of 0.72 eV and the stretched side −0.95, and neither counts as a result.", "The least direct gap changes by +2 meV when squeezed and by −22 meV when stretched. Those make no single slope. The squeezed side alone gives a dE/d ln V of −0.08 eV and the stretched side −1.12, and neither counts as a result.", "The integral of the spin density's size, which is 0.60 μB per atom, changes by −0.43% when squeezed and by +0.44% when stretched, so d ln m/d ln V is 0.22."]}, "run_times": {"this_property": ["r²SCAN+U relaxation in a fixed cell, 6 runs (20 atoms, 200 k-points, spin-polarised): from 23 s (1 step) to 93 s (4 steps) on 16 vCPUs, summing to 3.9 min.", "r²SCAN+U single point with band energies, 3 runs (20 atoms, 200 k-points, bands at 59 k-points, spin-polarised): 19 to 57 s each on 16 vCPUs, summing to 99 s.", "Together these used 88 vCPU-minutes."]}}